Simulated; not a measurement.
{"formula": "La3Fe2Sn4", "space_group": "C2/m", "property": "Mössbauer parameters", "of": {"nucleus": "119Sn"}, "method": {"name": "r²SCAN", "program": "dft", "known_error": "In our tests its isomer shifts missed 27 measured ones by 0.12 mm/s on average, and its splittings were typically a quarter off, and too large for tin(II)."}, "notes": ["The parameters are for atoms at rest. Velocities are for the γ ray of 23.87 keV. The splitting has the sign of eQVzz, for the excited level's tabulated quadrupole moment Q of −132 mb (Stone, IAEA, INDC(NDS)-0833, 2021). A site's number counts its element's sites in the structure's order.", "The hyperfine field rests on the calculated magnetic order, leaves out its orbital and dipolar parts, and isn't given as a value. At Sb in Pd₂MnSb it was 15% too large (Phys. Rev. C 13, OSTI 7362589).", "The isomer shift is against CaSnO₃ or SnO₂, from the density at the nucleus by a straight line that is fitted to the measured shifts of 27 sites. How well it ranks similar crystals hasn't been tested.", "Spin–orbit coupling is left out, which can move the gradients at and beside Sn. In our tests it moved some heavy elements' by next to nothing, and Bi's in Bi₂Se₃ by over half.", "The gradients are those of the magnetic state, whose order, uneven filling of the orbitals or slight distortion can give a site a gradient or an asymmetry that the structure's symmetry forbids.", "The remaining notes are on the crystal's structure and ground state.", "r²SCAN puts the magnetic metals Cr, Fe and Co too low in energy beside many of their compounds, so one that has been made can seem unstable, most of all where that element is among its competing phases.", "r²SCAN can give a metal moments that are too large, or that the real one lacks, and can choose the wrong order."], "caution": "The crystal's structure or ground state is in some doubt; see the notes after the results.", "structure": {"cell": {"a": 11.977, "b": 4.619, "c": 8.997, "beta": 106.58}, "sites": [["La", "2a", 0, 0, 0], ["La", "4i", 0.374, 0, 0.3117], ["Fe", "4i", 0.3027, 0, 0.6296], ["Sn", "4i", 0.0963, 0, 0.3934], ["Sn", "4i", 0.292, 0, 0.92]], "relaxed_in": "r²SCAN", "starting_structure": "a guess, made by putting other elements into a structure that a learned potential had relaxed, and scaling its cell"}, "values": {"sites": {"Sn1": {"isomer_shift_mm_per_s": 1.82, "quadrupole_splitting_mm_per_s": -1.2, "Vzz_1e21_V_per_m2": 14.3, "asymmetry": 0.26, "Vzz_axis": "at 64° to its shortest bond (to Fe)", "contact_hyperfine_field_T": null}, "Sn2": {"isomer_shift_mm_per_s": 1.97, "quadrupole_splitting_mm_per_s": 1.65, "Vzz_1e21_V_per_m2": -19.9, "asymmetry": 0.05, "Vzz_axis": "at 51° to its shortest bond (to Fe)", "contact_hyperfine_field_T": null}}, "mean_isomer_shift_mm_per_s": 1.89}, "ground_state": {"method": "r²SCAN", "program": "dft", "energy_above_hull_meV_per_atom": 128, "magnetic_order": "antiferromagnetic"}, "notes_on_the_results": {"notes": ["At Sn1 the calculation gives a contact hyperfine field of size 2.0 T.", "At Sn2 the calculation gives a contact hyperfine field of size 3.4 T.", "By Löwdin's projections, Sn1's valence shell holds 1.43 s and 3.20 p electrons, of which the p orbital along the axis of Vzz holds 0.95 electrons, and the two across it 1.13 each on average; Sn2's valence shell holds 1.40 s and 2.96 p electrons, of which the p orbital along the axis of Vzz holds 1.15 electrons, and the two across it 0.90 each on average. These counts move charge from anions to cations, so they compare only between sites with like neighbours, and to about 0.03 electron. In our tests such counts followed large changes of a gradient, but not always those of about 10%. In a few test crystals an s electron was worth about +3.6 mm/s of shift, and a p electron −0.4.", "The remaining notes are on the crystal's structure and ground state.", "Started from a learned potential's guess instead, DFT relaxes the crystal into another form, with space group P-1 and 26.49 Å³ per atom, which is 11 meV per atom lower, and which the energy above the hull doesn't count.", "In its magnetic order, a distortion strains the crystal by up to 0.3%, which is averaged out in the structure that is given."]}, "run_times": {"this_property": ["r²SCAN single point with electric field gradients, 2 runs (18 atoms, spin-polarised): 2.5 min (240 k-points) and 4.9 min (490 k-points) on 16 vCPUs (AMD EPYC).", "r²SCAN single point (18 atoms, 240 k-points, spin-polarised): 2.6 min on 16 vCPUs (AMD EPYC).", "Together these used 2.7 vCPU-hours."]}}